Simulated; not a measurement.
{"formula": "NiFeNbO4F2", "space_group": "Pm", "property": "relaxed structure and formation energy", "method": {"name": "r²SCAN+U (U = 2.4 eV on Ni and 2.5 eV on Fe)", "program": "dft", "known_error": "On oxides and halides with a U in our tests, it missed measured formation enthalpies by 0.03 eV per atom and volumes by 1% on average. Its competing phases and elements may have used any of our builds. Put on one zero, their energies agreed within 0.13 meV per atom in nine of ten, but about one magnetic run in fifty ended in another state."}, "notes": ["A learned potential took the relaxation's first steps, and DFT finished it. No distortion of lower symmetry was looked for, except any that an order of spins or orbitals brings, so the crystal may be unstable against one.", "The hull is built from a list of measured and predicted phases of these elements, in the same method. Most of those were relaxed by a learned potential and then loosely by DFT, which in a few left the potential's cell as it was.", "The energies of the metals with a U, and of O₂, F₂ and Cl₂, each have a shift that is fitted to measured formation enthalpies.", "In our tests on fluorides of Cr and Co, the method favoured the metal's higher valence by about 0.2 eV per metal atom, which bears on the energy above the hull.", "A label such as Ni1 counts that element's sites, in the structure's order.", "Our list of phases has no other structure of this formula, so none was compared.", "The relaxed crystal is itself among the listed phases, one from the Materials Project.", "Its gap is called direct or indirect in the zone of the magnetic cell, which is twice as large as the crystal's primitive cell and folds its bands.", "In our tests on oxides, the gap in r²SCAN with a U missed measured ones by 0.5 eV on average, and was about as often too wide as too narrow.", "r²SCAN+U can choose the wrong magnetic order, or give one to a crystal that really has none."], "structure": {"cell": {"a": 4.686, "b": 3.07, "c": 14.023, "beta": 90.35}, "sites": [["Ni", "1a", 0, 0, 0], ["Ni", "1b", 0.4931, 0.5, 0.8321], ["Fe", "1a", 0.9708, 0, 0.6538], ["Fe", "1a", 0.9786, 0, 0.3204], ["Nb", "1b", 0.4832, 0.5, 0.1567], ["Nb", "1b", 0.4764, 0.5, 0.4912], ["O", "1a", 0.3005, 0, 0.2295], ["O", "1a", 0.2993, 0, 0.5651], ["O", "1a", 0.69, 0, 0.1017], ["O", "1a", 0.6852, 0, 0.4361], ["O", "1b", 0.1903, 0.5, 0.3996], ["O", "1b", 0.2021, 0.5, 0.0633], ["O", "1b", 0.7922, 0.5, 0.2669], ["O", "1b", 0.7918, 0.5, 0.6], ["F", "1a", 0.2948, 0, 0.8932], ["F", "1a", 0.6967, 0, 0.7649], ["F", "1b", 0.1833, 0.5, 0.7299], ["F", "1b", 0.7973, 0.5, 0.9303]], "relaxed_in": "r²SCAN+U (U = 2.4 eV on Ni and 2.5 eV on Fe)", "before_relaxation": {"source": "a calculated one from the Materials Project", "space_group": "Pm", "cell": {"a": 4.769, "b": 3.1, "c": 14.246, "beta": 90.66}, "sites": [["Ni", "1a", 0, 0, 0], ["Ni", "1b", 0.4992, 0.5, 0.8307], ["Fe", "1a", 0.9875, 0, 0.6519], ["Fe", "1a", 0.9889, 0, 0.3202], ["Nb", "1b", 0.4852, 0.5, 0.1567], ["Nb", "1b", 0.4886, 0.5, 0.4891], ["O", "1a", 0.3036, 0, 0.2294], ["O", "1a", 0.312, 0, 0.5634], ["O", "1a", 0.6874, 0, 0.0997], ["O", "1a", 0.6937, 0, 0.4332], ["O", "1b", 0.1969, 0.5, 0.3974], ["O", "1b", 0.1991, 0.5, 0.0633], ["O", "1b", 0.7967, 0.5, 0.2652], ["O", "1b", 0.8073, 0.5, 0.5954], ["F", "1a", 0.2985, 0, 0.8905], ["F", "1a", 0.7037, 0, 0.7615], ["F", "1b", 0.194, 0.5, 0.7264], ["F", "1b", 0.7992, 0.5, 0.9288]]}}, "values": {"formation_energy_eV_per_atom": -2.386, "energy_above_hull_meV_per_atom": 33, "band_gap_eV": 2.33, "gap_is_direct": false, "least_direct_gap_eV": 2.38, "density_g_per_cm3": 5.09, "volume_Å3_per_atom": 11.21, "magnetic_order": "antiferromagnetic", "kind_of_order_is_decided_in_this_method": true, "net_moment_μB_per_formula_unit": 0.0, "dimensions_of_bonding": 3, "is_polar": true, "nearest_neighbours_Å": {"Nb–O": 1.85, "Fe–O": 1.9, "Ni–F": 1.98, "Ni–O": 2.01, "Fe–F": 2.03}, "neighbours": {"Ni1": "3 O (2 at 2.01 and 1 at 2.04 Å) and 3 F (1 at 2.04 and 2 at 2.05 Å) [NiO₃F₃ octahedron, angles 82 to 100°]", "Ni2": "6 F at 1.98 to 2.04 Å [NiF₆ octahedron, angles 81 to 101°]", "Fe1": "3 O (2 at 1.90 and 1 at 1.98 Å) and 3 F (1 at 2.03 and 2 at 2.12 Å) [FeO₃F₃ octahedron, angles 80 to 108°]", "Fe2": "6 O at 1.92 to 2.14 Å [FeO₆ octahedron, uneven bonds, angles 81 to 106°]", "Nb1 and Nb2": "6 O at 1.85 to 2.12 Å [NbO₆ octahedron, uneven bonds, angles 79 to 102°]", "O1, O2 and O4": "1 Fe at 1.98 to 2.13 Å and 2 Nb at 1.98 to 2.04 Å", "O3": "2 Nb at 1.97 Å and 1 Ni at 2.04 Å", "O5": "1 Nb at 1.85 Å and 2 Fe at 2.14 Å", "O6": "1 Nb at 1.85 Å and 2 Ni at 2.01 Å", "O7 and O8": "2 Fe at 1.90 to 1.92 Å (106 to 108° apart) and 1 Nb at 2.11 to 2.12 Å", "F1 and F4": "3 Ni at 1.98 to 2.05 Å", "F2": "1 Fe at 2.03 Å and 2 Ni at 2.04 Å", "F3": "1 Ni at 2.03 Å and 2 Fe at 2.12 Å"}, "shortest_distances_of_other_pairs_Å": {"Ni–Ni": 3.07, "Fe–Fe": 3.07, "Nb–Nb": 3.07, "Ni–Nb": 3.5, "Fe–Nb": 3.59, "Ni–Fe": 3.7}, "lowest_mixture_of_other_formulas": [{"formula": "FeNbO4", "space_group": "P2/c", "share_of_atoms": 0.667, "formation_energy_eV_per_atom": -2.474, "structure_is_from": "the Materials Project"}, {"formula": "NiF2", "space_group": "P4_2/mnm", "share_of_atoms": 0.333, "formation_energy_eV_per_atom": -2.309, "structure_is_from": "the Materials Project"}], "energy_above_that_mixture_meV_per_atom": 33}, "notes_on_the_results": {"notes": ["Through its 3 O and 3 F, Ni1 shares edges with 2 Ni, and corners with 4 Ni (Ni–F–Ni 129 to 131°) and 4 Nb. Through its 6 F, Ni2 shares edges with 2 Ni, and corners with 4 Ni (Ni–F–Ni 129 to 131°) and 4 Fe. Through its 3 O and 3 F, Fe1 shares edges with 2 Fe, and corners with 4 Ni and 4 Nb. Through its 6 O, Fe2 shares edges with 2 Fe, and corners with 8 Nb. Through its 6 O, Nb1 shares edges with 2 Nb, and corners with 4 Ni and 4 Fe. Through its 6 O, Nb2 shares edges with 2 Nb, and corners with 8 Fe.", "The formation energy is relative to Ni's fitted energy, Fe's fitted energy, bcc Nb, O₂'s fitted energy and F₂'s fitted energy.", "Occupations of the d shells' natural orbitals, out of 1 for each spin, with U = 2.5 eV on Fe and 2.4 eV on Ni: Ni1, majority 1.00 × 3, 0.99 × 2 and minority 1.00 × 3, 0.12, 0.11; Ni2, majority 1.00 × 5 and minority 1.00 × 3, 0.10 × 2; Fe1, majority 0.99 × 5 and minority 0.24, 0.21, 0.11, 0.10, 0.09; Fe2, majority 1.00 × 2, 0.99 × 2, 0.98 and minority 0.26, 0.22, 0.10 × 2, 0.09."]}, "run_times": {"relaxation_and_ground_state": ["The learned potential PET-OMat, first guess at the structure, which DFT may not use (18 atoms): 11 s on 4 vCPUs (AMD EPYC).", "r²SCAN+U single point, 14 runs (18 atoms): from 21 s (48 k-points, light settings) to 89 s (48 k-points, spin-polarised) on 4 vCPUs, summing to 11 min.", "r²SCAN+U single point, 35 runs (spin-polarised): from 15 s (36 atoms, 24 k-points, light settings) to 2.1 min (36 atoms, 100 k-points) on 16 vCPUs (AMD EPYC), summing to 16 min.", "r²SCAN+U relaxation, 3 runs (spin-polarised): from 27 s (18 atoms, 48 k-points, 7 steps) to 88 s (36 atoms, 24 k-points, 8 steps) on 16 vCPUs (AMD EPYC), summing to 3.2 min.", "r²SCAN+U single point with band energies, 2 runs (36 atoms, 100 k-points, spin-polarised): 2.9 min (bands at 37 k-points) and 3.5 min (bands at 101 k-points) on 16 vCPUs (AMD EPYC).", "Together these used 7.6 vCPU-hours."]}}